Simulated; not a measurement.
{"formula": "Y3Ag4ScS8", "space_group": "R-3m", "property": "spin–orbit splittings at the band edges", "method": {"name": "r²SCAN with spin–orbit coupling", "program": "dft", "known_error": "In our tests on 11 semiconductors with no atom heavier than tellurium, r²SCAN's split-off energies were typically 5% under the measured ones (in Carrier and Wei, arXiv:cond-mat/0403409), while its gaps are usually too narrow, and its spin splittings have had only one test against measurement (Sakano et al., arXiv:1205.3005)."}, "notes": ["The bands, and so the gap, were made self-consistent with spin–orbit coupling, with no atom moved.", "The crystal has an inversion, which with time reversal keeps every level twofold, so no band's spins are split.", "Coordinates of k are in the reciprocal axes of the conventional cell.", "The remaining notes are on the crystal's structure and ground state.", "r²SCAN+rVV10 puts Cu's and Ag's filled d levels too high, so such a compound's gap is typically 0.6 to 1.1 eV too narrow, and can close."], "values": {"r²SCAN_gap_without_the_coupling_eV": 1.92, "r²SCAN_gap_with_the_coupling_eV": 1.91, "valence_top_at": "zone-boundary point k = (0.5, 0, 0.5)", "conduction_bottom_at": "zone-boundary point k = (0, 0, 1.5)", "valence_spin_splitting_meV": 0, "valence_spin_splitting_coefficient_α_eV_Å": 0, "conduction_spin_splitting_meV": 0, "conduction_spin_splitting_coefficient_α_eV_Å": 0}, "structure": {"cell": {"a": 7.877, "c": 18.436}, "sites": [["Ag", "3a", 0, 0, 0], ["Ag", "9e", 0.5, 0, 0], ["Y", "9d", 0.5, 0, 0.5], ["Sc", "3b", 0, 0, 0.5], ["S", "6c", 0, 0, 0.2475], ["S", "18h", 0.1613, 0.8387, 0.579]], "relaxed_in": "r²SCAN+rVV10", "starting_structure": "a calculated one from the Alexandria database"}, "ground_state": {"method": "r²SCAN+rVV10", "program": "dft", "energy_above_hull_meV_per_atom": 38, "magnetic_order": "none"}, "notes_on_the_results": {"notes": ["Without the coupling, the conduction edge at the zone-boundary point k = (0, 0, 1.5) has three levels within 176 meV. With it, the second pair of levels there lies 175 meV higher than the first, and the third 177 meV higher. The closest fit to one threefold level has a split-off energy of 2.2 meV. That doesn't count as a value, since unrelated levels can fit so small an energy by chance.", "Without the coupling, the valence edge isn't a threefold level that lies clear of the other bands, so it gets no split-off energy.", "The remaining notes are on the crystal's structure and ground state.", "The crystal's relaxation began in space group C2/m with 16 atoms in the primitive cell, and ended within 0.03 Å of the higher symmetry of space group R-3m."]}, "run_times": {"this_property": ["r²SCAN single point, 2 runs (16 atoms): 10 s (3×3×3 k-mesh) and 11 s (5×5×5 k-mesh) on 4 vCPUs (AMD EPYC).", "r²SCAN single point with band energies (16 atoms, 3×3×3 k-mesh, bands at 41 k-points): 11 s on 16 vCPUs (AMD EPYC).", "r²SCAN single point with band energies (16 atoms, 3×3×3 k-mesh, bands at 16 k-points): 10 s on 4 vCPUs (AMD EPYC).", "r²SCAN+SOC single point with band energies (16 atoms, 3×3×3 k-mesh, with a search for the band edges over many further k-points): 12 s on 16 vCPUs (AMD EPYC).", "Together these used 8.2 vCPU-minutes."]}}